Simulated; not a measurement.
{"formula": "CsI4", "space_group": "P2_1/c", "property": "surface energy and band edges", "of": {"face": "(1 0 0)", "termination": "half a plane of I, with half a plane of I at 0.90 Å and I at 2.03 Å beneath it as cut"}, "method": {"name": "r²SCAN+rVV10 on a slab, with HSE06 for the band edges that are marked so", "program": "dft", "known_error": "In our tests on ten faces, ionisation energies were on average 0.4 eV off in HSE06 and 0.8 in r²SCAN, and up to 1.1 and 1.7 too low (MgO), and seven faces' affinities 0.3 and 0.4 eV off on average, and up to 0.9 and 1.2; the surface energy is untested."}, "notes": ["The cut isn't flat, but goes round some atoms.", "The cut breaks 10.1 Cs–I (3.93 to 4.18 Å) and 2.0 I–I (3.34 Å) bonds per nm², for the two new faces together.", "The slab is bare and stoichiometric. A learned potential (PET-OMat) chose its cut and starting positions, from which r²SCAN+rVV10 relaxed it, with its middle held. A reconstruction may have been missed.", "The remaining notes are on the crystal's structure and ground state.", "The gap of a halide in r²SCAN+rVV10 is typically 25 to 35% too narrow, by our tests.", "With spin–orbit coupling a gap in r²SCAN+rVV10 is usually too narrow, so it needn't be nearer the real one than the gap without."], "caution": "The crystal's structure or ground state is in some doubt; see the notes after the results.", "values": {"surface_energy_J_per_m2": 0.18, "ionisation_energy_eV": 6.11, "electron_affinity_eV": 4.22, "ionisation_energy_hse06_eV": 6.47, "electron_affinity_hse06_eV": 3.99, "gap_at_face_eV": 1.89, "tensile_surface_stress_averaged_over_directions_N_per_m": 0.1, "outer_atoms_move_out_from_slab_middle_A": {"I": -0.02}}, "structure": {"cell": {"a": 10.138, "b": 8.904, "c": 11.125, "beta": 114.7}, "sites": [["Cs", "4e", 0.2244, 0.125, 0.3103], ["I", "4e", 0.0487, 0.6459, 0.9936], ["I", "4e", 0.172, 0.5175, 0.4547], ["I", "4e", 0.3815, 0.7097, 0.3928], ["I", "4e", 0.4409, 0.0963, 0.6833]], "relaxed_in": "r²SCAN+rVV10", "starting_structure": "a calculated one from the Materials Project", "slab": {"atoms": 60, "thickness_A": 27.6, "surface_cell": {"a": 8.9, "b": 11.12, "gamma": 90.0}}}, "ground_state": {"method": "r²SCAN+rVV10", "program": "dft", "energy_above_hull_meV_per_atom": 0, "magnetic_order": "none"}, "notes_on_the_results": {"notes": ["The values leave out spin–orbit coupling, which takes the crystal's gap from 1.89 to 1.73 eV, and can move both band edges.", "The remaining notes are on the crystal's structure and ground state.", "The ground state's band edges weren't searched for again with spin–orbit coupling, so its gap with that may be too wide."]}, "run_times": {"this_property": ["The learned potential PET-OMat, first guess at the structure, which DFT may not use (20 atoms): 10 s on 4 vCPUs (Intel Xeon).", "The learned potential PET-OMat, screening and relaxations of candidate slabs, 3 runs (at most 128 atoms): from 82 s (1 face) to 9.3 min (13 faces) on 16 vCPUs (AMD EPYC), summing to 13 min.", "r²SCAN+rVV10 relaxation in a fixed cell (60 atoms, 2 k-points, cell with vacuum, 7 steps): 6 s on one H100 GPU.", "r²SCAN+rVV10 relaxation in a fixed cell (40 atoms, 4 k-points, cell with vacuum, 9 steps): 3.2 min on 4 vCPUs (Intel Xeon 6975P-C).", "r²SCAN+rVV10 single point (60 atoms, 3 k-points, cell with vacuum): 4 s on one H100 GPU.", "r²SCAN+rVV10 single point, 4 runs: from 23 s (20 atoms, 18 k-points) to 2.6 min (40 atoms, 6 k-points, cell with vacuum) on 4 vCPUs (Intel Xeon), summing to 4.1 min.", "r²SCAN+rVV10 relaxation in a fixed cell, 4 runs (cell with vacuum): from 65 s (40 atoms, 4 k-points, 8 steps) to 2.2 min (100 atoms, 2 k-points, 7 steps) on 16 vCPUs (AMD EPYC), summing to 6.8 min.", "r²SCAN+rVV10 single point, 7 runs (cell with vacuum): from 22 s (40 atoms, 4 k-points) to 65 s (60 atoms, 6 k-points) on 16 vCPUs (AMD EPYC), summing to 5.0 min.", "r²SCAN+rVV10 single point with band energies, 4 runs: from 9 s (20 atoms, 18 k-points, bands at 1 k-point) to 3.3 min (100 atoms, 3 k-points, bands at 10 k-points, cell with vacuum) on 16 vCPUs (AMD EPYC), summing to 9.3 min.", "r²SCAN+rVV10 single point with band energies (20 atoms, 8 k-points, bands at 1 k-point): 23 s on 4 vCPUs (AMD EPYC).", "HSE06 single point with band energies (20 atoms, 12 k-points, bands at 4 k-points): 45 s on 32 vCPUs (AMD EPYC).", "HSE06 single point, 3 runs (cell with vacuum): from 2.7 min (40 atoms, 4 k-points) to 4.7 min (60 atoms, 2 k-points) on 16 vCPUs (AMD EPYC), summing to 10 min.", "Together these used 13 vCPU-hours and 10 s of an H100.", "These runs were for 3 cuts of its faces together."]}}